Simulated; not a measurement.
{"series": "Ta(N(CH3)2)4* → Ta(N(CH3)2)3* + N(CH3)2*, on the clean faces of conductors", "what_changes": "the face", "about": "These values are gathered from the members' own records, and the series may have further members that aren't given here. A pair of members is compared in the methods that have both. The methods disagree on it if two put it in opposite orders, each by more than any stated margin, and it's otherwise too close to tell if one is within that margin. Signs are counted likewise. A percentage is null where the mean size is within the margin. Agreement between methods doesn't show that they're right.", "quantities": [{"quantity": "the reaction's energy, in eV", "methods_and_checks": ["Plane-wave PAW DFT. rev-vdW-DF2 made the structures and vibrations, from starts that learned potentials proposed, and r²SCAN+rVV10, optB88-vdW and RPBE are single points on those structures. optB88-vdW is close kin to rev-vdW-DF2, so their agreement shows little, and RPBE has no dispersion, so it binds large fragments too weakly. A star marks what is adsorbed. Each fragment is alone in its cell on a clean face, where a film that grows is crowded and rough. Energies are electronic, with no zero-point energy unless they say so. Against 9 binding energies of H, O and small molecules on Ru, Rh and Ir, derived from measurements, the mean absolute error was 0.33 eV (29% of the mean size) in rev-vdW-DF2, 0.49 (43%) in r²SCAN+rVV10, 0.33 (29%) in optB88-vdW and 0.29 (25%) in RPBE. In rev-vdW-DF2, all of them were too strong. RPBE's error is mostly that of NH₃ and two alkanes, which it binds too weakly or not at all. In rev-vdW-DF2, 7 differences between them of over 0.2 eV (0.61 on average) were 25% off, and 100% had the right sign. So rev-vdW-DF2 missed our pass mark (0.2 eV and 25%, with differences under 50% off and 85% right in sign). Trends between faces are barely tested. No measured case had a halogen, a precursor or a large ligand, or was on Mo or a compound. In all 26 whole reactions that were checked against tabulated enthalpies (of metal halides, carbonyls and RuO₄), all four methods put the way from the gaseous precursor to the film too far uphill, by a mean 1.6 to 1.9 eV a molecule (47% to 57% of the mean size). Their spread doesn't show this error, and how it's shared among the steps is unknown."], "members": [{"member": "Al₃Ta(110)", "rev-vdW-DF2": -1.02, "r²SCAN+rVV10": -1.01, "optB88-vdW": -1.0, "RPBE": -1.36}, {"member": "TaSi₂(10-12)", "rev-vdW-DF2": -1.77, "r²SCAN+rVV10": -1.87, "optB88-vdW": -1.6, "RPBE": -1.79}, {"member": "ε-TaN(10-11)", "rev-vdW-DF2": -1.59, "r²SCAN+rVV10": -1.59, "optB88-vdW": -1.57, "RPBE": -1.85}], "agreement": {"margin": 0.05, "all methods but RPBE": {"on_each_member's_sign": {"agree": 3, "disagree": 0}, "on_each_pair's_order": {"agree": 2, "disagree": 0, "too_close_to_tell": 1}}, "all methods": {"on_each_member's_sign": {"agree": 3, "disagree": 0}, "on_each_pair's_order": {"agree": 2, "disagree": 1}}, "r²SCAN+rVV10 against rev-vdW-DF2": {"on_each_member's_sign": {"agree": 3, "disagree": 0}, "on_each_pair's_order": {"agree": 3, "disagree": 0}, "mean_difference": -0.03, "mean_absolute_difference_as_percent_of_the_mean_size": 2.5, "mean_absolute_difference_in_changes_between_members_as_percent_of_their_mean_size": 14.7}, "optB88-vdW against rev-vdW-DF2": {"on_each_member's_sign": {"agree": 3, "disagree": 0}, "on_each_pair's_order": {"agree": 2, "disagree": 0, "too_close_to_tell": 1}, "mean_difference": 0.07, "mean_absolute_difference_as_percent_of_the_mean_size": 4.8, "mean_absolute_difference_in_changes_between_members_as_percent_of_their_mean_size": 20.0}, "RPBE against rev-vdW-DF2": {"on_each_member's_sign": {"agree": 3, "disagree": 0}, "on_each_pair's_order": {"agree": 2, "disagree": 1}, "mean_difference": -0.207, "mean_absolute_difference_as_percent_of_the_mean_size": 14.2, "mean_absolute_difference_in_changes_between_members_as_percent_of_their_mean_size": 42.7}}}, {"quantity": "the barrier, as the rise from the reactants to the highest of them, the top and the products, in eV", "methods_and_checks": ["Plane-wave PAW DFT. rev-vdW-DF2 made the structures and vibrations, from starts that learned potentials proposed, and r²SCAN+rVV10, optB88-vdW and RPBE are single points on those structures. optB88-vdW is close kin to rev-vdW-DF2, so their agreement shows little, and RPBE has no dispersion, so it binds large fragments too weakly. A star marks what is adsorbed. Each fragment is alone in its cell on a clean face, where a film that grows is crowded and rough. Energies are electronic, with no zero-point energy unless they say so. Against 15 barriers of small molecules on Ru, Rh, Ir and NiAl, derived from measurements (three are those of functionals that match molecular beams, one of them RPBE), the mean absolute error was 0.41 eV (46% of the mean size) in rev-vdW-DF2, 0.50 (55%) in r²SCAN+rVV10, 0.35 (39%) in optB88-vdW and 0.16 (18%) in RPBE. On average rev-vdW-DF2 put the 7 from the gas 0.56 eV (77%) too low, the 5 splittings on the surface 0.29 eV (31%) too low and the 3 recombinations 0.28 eV (22%) too high. In rev-vdW-DF2, 29 differences between them of over 0.2 eV (0.87 on average) were 58% off, and 86% had the right sign. So rev-vdW-DF2 missed our pass mark (0.2 eV and 25%, with differences under 50% off and 85% right in sign). RPBE met it. Trends between faces are barely tested. No measured case had a halogen, a precursor or a large ligand, or was on Mo or a silicide. In all 26 whole reactions that were checked against tabulated enthalpies (of metal halides, carbonyls and RuO₄), all four methods put the way from the gaseous precursor to the film too far uphill, by a mean 1.6 to 1.9 eV a molecule (47% to 57% of the mean size). Their spread doesn't show this error, and how it's shared among the steps is unknown."], "members": [{"member": "Al₃Ta(110)", "rev-vdW-DF2": 0.56, "r²SCAN+rVV10": 0.66, "optB88-vdW": 0.56, "RPBE": 0.51}, {"member": "TaSi₂(10-12)", "rev-vdW-DF2": 0.54, "r²SCAN+rVV10": 0.59, "optB88-vdW": 0.56, "RPBE": 0.66}, {"member": "ε-TaN(10-11)", "rev-vdW-DF2": 0.03, "r²SCAN+rVV10": 0.03, "optB88-vdW": 0.03, "RPBE": 0.0}], "agreement": {"margin": 0.05, "all methods but RPBE": {"on_each_member's_sign": {"agree": 2, "disagree": 0, "too_close_to_tell": 1}, "on_each_pair's_order": {"agree": 2, "disagree": 0, "too_close_to_tell": 1}}, "all methods": {"on_each_member's_sign": {"agree": 2, "disagree": 0, "too_close_to_tell": 1}, "on_each_pair's_order": {"agree": 2, "disagree": 1}}, "r²SCAN+rVV10 against rev-vdW-DF2": {"on_each_member's_sign": {"agree": 2, "disagree": 0, "too_close_to_tell": 1}, "on_each_pair's_order": {"agree": 2, "disagree": 0, "too_close_to_tell": 1}, "mean_difference": 0.05, "mean_absolute_difference_as_percent_of_the_mean_size": 13.3, "mean_absolute_difference_in_changes_between_members_as_percent_of_their_mean_size": 18.9}, "optB88-vdW against rev-vdW-DF2": {"on_each_member's_sign": {"agree": 2, "disagree": 0, "too_close_to_tell": 1}, "on_each_pair's_order": {"agree": 2, "disagree": 0, "too_close_to_tell": 1}, "mean_difference": 0.00667, "mean_absolute_difference_as_percent_of_the_mean_size": 1.8, "mean_absolute_difference_in_changes_between_members_as_percent_of_their_mean_size": 3.8}, "RPBE against rev-vdW-DF2": {"on_each_member's_sign": {"agree": 2, "disagree": 0, "too_close_to_tell": 1}, "on_each_pair's_order": {"agree": 2, "disagree": 0, "too_close_to_tell": 1}, "mean_difference": 0.0133, "mean_absolute_difference_as_percent_of_the_mean_size": 17.7, "mean_absolute_difference_in_changes_between_members_as_percent_of_their_mean_size": 32.1}}}]}